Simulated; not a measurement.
{"formula": "KZnInCl4", "space_group": "P2_1/m", "property": "band gap", "method": {"name": "HSE06, without phonons or spin–orbit coupling, but for the values that name the coupling", "program": "dft"}, "notes": ["HSE06's band edges were sought on its k-mesh, at points where the ground state's bands lie at or near their edges, and where its own levels pointed to a narrower gap. So a place that symmetry doesn't fix is usually taken from those bands, and is only rough.", "Coordinates of k are in the reciprocal axes of the conventional cell."], "structure": {"cell": {"a": 6.607, "b": 6.912, "c": 8.938, "beta": 109.85}, "sites": [["K", "2e", 0.198, 0.25, 0.0321], ["Zn", "2e", 0.7996, 0.25, 0.2195], ["In", "2e", 0.2981, 0.25, 0.5766], ["Cl", "2e", 0.5709, 0.25, 0.3549], ["Cl", "2e", 0.6349, 0.25, 0.9522], ["Cl", "4f", -0.028, 0.495, 0.718]], "relaxed_in": "r²SCAN+rVV10", "starting_structure": "a calculated one from the Alexandria database"}, "values": {"band_gap_eV": 4.42, "gap_type": "indirect", "valence_top_at": "zone-boundary point k = (0, 0.5, 0.5)", "conduction_bottom_at": "zone-boundary point k = (0, 0, 0.5)", "least_direct_gap_eV": 4.72, "least_direct_gap_at": "near k = (0, 0.37, 0.5)", "band_gap_with_spin_orbit_eV": 4.4}, "ground_state": {"method": "r²SCAN+rVV10", "program": "dft", "energy_above_hull_meV_per_atom": 10, "band_gap_eV": 3.84, "magnetic_order": "none"}, "notes_on_the_results": {"notes": ["The gap with spin–orbit coupling is HSE06's, less the 0.02 eV that the coupling takes from the gap in r²SCAN on this structure."], "on_the_method": {"known_error": "In our tests on ten ionic halides to which it gave 4 to 6 eV, HSE06 was 1.1 to 2.6 eV narrower than the measured band gap."}}, "run_times": {"this_property": ["HSE06 single point with band energies (14 atoms, 18 k-points, bands at 8 k-points): 38 s on 16 vCPUs (Intel Xeon).", "r²SCAN single point, 2 runs (14 atoms): 20 s (24 k-points) and 46 s (96 k-points) on 4 vCPUs (Intel Xeon).", "r²SCAN single point with band energies, 2 runs (14 atoms, 24 k-points): 9 s (bands at 47 k-points) and 13 s (bands at 86 k-points) on 16 vCPUs (Intel Xeon).", "r²SCAN single point with band energies (14 atoms, 24 k-points, bands at 10 k-points): 26 s on 4 vCPUs (Intel Xeon).", "r²SCAN+SOC single point with band energies (14 atoms, 24 k-points, with a search for the band edges over many further k-points): 15 s on 16 vCPUs (Intel Xeon).", "Together these used 26 vCPU-minutes.", "Of these, the runs added for a study of the band edges with spin–orbit coupling (methods run: r²SCAN, r²SCAN+SOC) used 16 vCPU-minutes.", "A calculation may also rest on runs that weren't added for it."]}}